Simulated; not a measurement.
{"material": "amorphous SiO₂/largely crystalline HfO₂ with an oxide layer of 50% Lu and 50% Pm", "family": "dipole layers between amorphous silica and largely crystalline hafnia", "design": {"dopant": "Lu", "codopant": "Pm", "share": 50}, "added_cations_1e14_per_cm2": {"Lu": 3.63, "Pm": 3.63}, "method": "Learned potentials made this structure. NEP89 quenched the two films, and PET-MAD relaxed them, and then, with every mass set to 25 u, melted the middle of the stack at 5000 K, held it at 3200 K for 4.5 ps, cooled it to 1400 K in 9 ps and then to 100 K, and relaxed it. r²SCAN in our DFT code at 500 eV (PAW, Γ point, dipole correction) then relaxed it for up to 12 steps, towards 0.12 eV/Å. Atoms tagged 0 stayed where the potentials put them, and those tagged 2 moved as one body. The undoped stacks' and crystalline oxides' values were calculated beforehand in our DFT code, with the same PAW files. A threshold shift is the vacuum step of a blank, which is the same stack with a layer of HfO₂, less this stack's. The learned potential is poor for open 4f shells, so it melted La in place of Pm, and only the DFT relaxation tells the two apart. There Pm is trivalent, with its 4f electrons held in the core, so their levels are left out of the gap.", "check_against_measurements": "This method missed its check: for six elements, differences between mean shifts were 0.32 V off, where 0.25 was allowed and predicting no change gives 0.44. That supports a large change's direction, and not its size. The other quantities are unchecked. No measured shift was compared for Lu. No measured shift was compared for Pm.", "limits": "There is no silicon channel, gate metal or fixed charge, and the layer was put at the interface by hand. The potentials have no explicit long-range electrostatics. PET-MAD's energies favour large dipoles more than r²SCAN's do, so it probably exaggerates differences between layers. The slab's free faces can set its gap. The melt's height is fixed by an assumed volume for each oxide, which the added thickness mostly repeats.", "note": "This is one small glass. Its step scatters from glass to glass by 0.6 to 1.2 V, depending on the layer, so only the mean of many is a prediction. A state's shares are as our DFT code divides it among the atoms, and another division would give other shares.", "caution": "Some of these results are doubtful; see the notes after them.", "zero_of_the_shifts": "The blank only adds HfO₂ to HfO₂, which should shift nothing, yet its vacuum step lies 0.26 ± 0.05 V from that of the stack with no layer, for an unknown cause. So the zero of these shifts is unsure by about that much, and those from the blank were mostly more negative than the measured ones.", "threshold_shift_of_all_cells_V": {"mean": -0.48, "standard_error": 0.073, "cells": 127, "mean_from_the_stack_with_no_layer": -0.215}, "r2SCAN": {"vacuum_step_hafnia_less_silica_eV": -0.779, "slab_gap_eV": 3.441, "highest_filled_state_shares": {"O": 0.92, "Si": 0.01, "Hf": 0.0, "Pm": 0.02, "Lu": 0.05}, "lowest_empty_state_shares": {"O": 0.43, "Si": 0.0, "Hf": 0.56, "Pm": 0.0, "Lu": 0.01}, "threshold_shift_V": -0.276, "largest_force_left_eV_per_angstrom": 0.076, "dopants": {"Lu": {"effective_coordination_number": 5.34, "oxygen_bond_angstrom": 2.199, "share_of_its_oxygens_on_Si": 0.24, "share_of_its_oxygens_on_Hf": 0.71}, "Pm": {"effective_coordination_number": 5.41, "oxygen_bond_angstrom": 2.377, "share_of_its_oxygens_on_Si": 0.61, "share_of_its_oxygens_on_Hf": 0.33}}, "Si_O_Si_bridges": 43, "oxygens_on_one_Si": 10, "O_O_bonds": 0}, "structure_from_the_learned_potentials": {"cell_angstrom": [10.5, 10.5, 29.0], "elements": "O Si O O O Si Si Si Si O O Si O O Si O O Si O O O Si O O O O O Si Si Si O O O O O Si O Si O Si O O O Si Si O O O Si Si O O Si O Si O O O O O O Si O O Si O O O O O O Si Hf O O Hf O Hf O Hf O O Hf O Hf O O O O O Hf Hf Hf O O Hf O O O Hf O Hf O Hf O O O O Hf Hf Hf Hf O Hf O O O Hf O O O O O Hf O Hf O O O O Hf O O O O Hf O O O O O Hf O O O Pm O O O O Lu O O Lu Pm O Lu O O Pm Lu O Pm O", "tags": "00010110100001111010110111100011010001011100000110011110100001100101011122221121112222111111222122112222111122111222211221212211111221112122221111111111111111111111", "positions_angstrom": [[9.705, 2.914, 5.137], [5.353, 4.503, 6.548], [2.316, 9.972, 5.662], [7.403, 3.949, 10.679], [0.91, 6.389, 7.477], [6.937, 6.684, 13.925], [5.281, 0.131, 11.747], [0.956, 6.766, 5.878], [1.845, 6.231, 11.764], [6.154, 0.969, 7.743], [7.594, 1.298, 5.575], [10.492, 2.656, 8.287], [0.578, 3.699, 7.192], [7.808, 8.464, 10.19], [3.937, 3.72, 9.19], [1.65, 6.779, 10.147], [2.284, 10.131, 10.016], [9.18, 1.547, 5.914], [5.323, 10.442, 10.101], [6.654, 5.392, 6.168], [2.408, 1.688, 11.698], [2.437, 0.097, 11.581], [1.204, 1.643, 8.665], [9.563, 1.414, 12.105], [6.504, 9.69, 12.236], [5.462, 1.609, 12.29], [9.488, 4.302, 11.991], [7.882, 5.614, 7.174], [3.874, 9.891, 6.198], [2.011, 6.292, 8.663], [1.973, 4.628, 11.677], [6.392, 6.281, 9.798], [5.508, 2.968, 6.031], [3.253, 6.862, 12.351], [10.183, 0.298, 5.564], [0.75, 9.684, 6.127], [4.953, 0.424, 5.496], [7.806, 7.027, 9.471], [9.308, 1.839, 7.512], [3.71, 6.639, 13.923], [10.234, 10.387, 10.083], [4.945, 4.135, 10.414], [0.666, 5.363, 5.055], [6.073, 1.426, 6.178], [3.725, 6.947, 6.361], [9.153, 5.271, 6.329], [5.13, 4.514, 8.169], [2.599, 4.608, 8.902], [8.952, 4.5, 10.492], [10.303, 4.247, 5.87], [4.221, 5.457, 5.903], [9.977, 3.458, 9.637], [1.018, 0.056, 9.097], [7.418, 7.235, 12.448], [6.34, 4.666, 9.6], [3.804, 10.355, 7.762], [9.105, 9.285, 12.315], [2.442, 7.147, 5.425], [4.506, 8.368, 6.123], [0.769, 9.697, 7.76], [0.193, 8.203, 5.661], [7.676, 8.67, 11.812], [7.57, 7.753, 14.975], [7.91, 7.113, 7.824], [4.909, 0.551, 8.712], [0.699, 6.764, 12.794], [7.689, 4.542, 8.395], [4.12, 2.117, 8.945], [3.37, 6.848, 7.957], [3.816, 10.013, 12.188], [9.02, 6.066, 10.039], [10.047, 10.459, 11.712], [0.933, 6.566, 23.506], [0.925, 2.564, 21.938], [0.933, 5.09, 22.122], [4.431, 1.312, 23.519], [9.724, 1.111, 19.848], [2.182, 1.07, 17.213], [2.683, 5.416, 23.939], [0.455, 2.617, 19.402], [4.283, 0.991, 17.958], [2.699, 6.534, 20.215], [6.181, 3.976, 22.412], [6.183, 0.164, 23.945], [0.93, 1.309, 23.518], [7.929, 10.343, 22.124], [8.641, 4.876, 17.124], [6.19, 3.639, 20.278], [0.268, 1.87, 17.4], [9.456, 6.295, 19.56], [8.747, 1.645, 16.567], [4.388, 2.501, 19.721], [7.932, 6.565, 23.509], [4.428, 7.813, 21.931], [0.931, 10.344, 22.117], [8.041, 8.056, 19.615], [2.68, 2.606, 23.893], [7.926, 2.566, 21.933], [0.108, 6.628, 15.599], [4.659, 7.239, 19.842], [6.184, 7.856, 23.886], [7.931, 1.314, 23.517], [4.432, 10.341, 22.13], [2.681, 3.974, 22.417], [3.899, 8.941, 19.084], [5.951, 1.082, 19.993], [9.1, 10.268, 15.905], [3.245, 2.016, 15.801], [6.181, 9.227, 22.414], [9.68, 9.23, 22.403], [5.569, 10.072, 18.665], [5.156, 2.318, 16.481], [1.978, 9.771, 16.547], [4.432, 6.56, 23.514], [2.675, 7.858, 23.884], [9.674, 2.61, 23.895], [7.927, 7.815, 21.924], [10.034, 6.147, 17.435], [7.871, 2.576, 18.242], [9.682, 5.421, 23.936], [4.431, 5.089, 22.123], [2.919, 3.842, 20.293], [9.682, 7.861, 23.874], [0.719, 7.169, 19.99], [4.428, 2.562, 21.933], [2.68, 9.227, 22.409], [4.518, 3.578, 18.001], [9.359, 3.666, 20.286], [0.754, 4.518, 18.326], [7.619, 9.823, 18.528], [7.607, 9.067, 16.472], [9.683, 0.166, 23.934], [6.182, 5.414, 23.937], [8.617, 7.717, 17.611], [3.215, 5.22, 14.47], [7.908, 1.774, 20.037], [2.677, 0.164, 23.937], [6.611, 6.513, 19.527], [7.931, 5.093, 22.121], [0.934, 7.815, 21.92], [6.178, 2.607, 23.888], [9.68, 3.978, 22.418], [5.561, 8.971, 16.912], [1.272, 7.283, 18.113], [7.54, 5.195, 13.976], [0.754, 8.47, 14.505], [1.062, 10.041, 12.358], [5.506, 3.113, 14.736], [9.851, 8.746, 20.3], [4.201, 6.518, 18.005], [0.657, 2.926, 11.782], [6.14, 8.851, 20.312], [2.258, 1.663, 19.19], [7.768, 4.728, 19.089], [7.236, 2.92, 13.179], [5.324, 6.78, 14.019], [3.466, 8.218, 16.957], [6.71, 0.986, 16.472], [3.006, 7.8, 14.855], [3.344, 3.179, 13.584], [2.795, 5.054, 18.54], [8.719, 2.697, 14.964], [9.972, 4.781, 14.324], [0.985, 3.187, 13.812]]}, "structure_after_r2SCAN": {"cell_angstrom": [10.5, 10.5, 29.0], "elements": "O Si O O O Si Si Si Si O O Si O O Si O O Si O O O Si O O O O O Si Si Si O O O O O Si O Si O Si O O O Si Si O O O Si Si O O Si O Si O O O O O O Si O O Si O O O O O O Si Hf O O Hf O Hf O Hf O O Hf O Hf O O O O O Hf Hf Hf O O Hf O O O Hf O Hf O Hf O O O O Hf Hf Hf Hf O Hf O O O Hf O O O O O Hf O Hf O O O O Hf O O O O Hf O O O O O Hf O O O Pm O O O O Lu O O Lu Pm O Lu O O Pm Lu O Pm O", "tags": "00010110100001111010110111100011010001011100000110011110100001100101011122221121112222111111222122112222111122111222211221212211111221112122221111111111111111111111", "positions_angstrom": [[9.705, 2.914, 5.137], [5.353, 4.503, 6.548], [2.316, 9.972, 5.662], [7.483, 3.981, 10.696], [0.91, 6.389, 7.477], [7.184, 6.625, 13.76], [5.385, 0.108, 11.72], [0.956, 6.766, 5.878], [2.036, 6.222, 11.706], [6.154, 0.969, 7.743], [7.594, 1.298, 5.575], [10.492, 2.656, 8.287], [0.578, 3.699, 7.192], [7.893, 8.51, 10.112], [3.958, 3.725, 9.194], [1.699, 6.797, 10.136], [2.345, 10.162, 9.999], [9.18, 1.547, 5.914], [5.358, 10.418, 10.076], [6.654, 5.392, 6.168], [2.558, 1.72, 11.68], [2.539, 0.129, 11.558], [1.204, 1.643, 8.665], [9.655, 1.453, 12.071], [6.569, 9.612, 12.199], [5.652, 1.589, 12.218], [9.611, 4.321, 11.978], [7.882, 5.614, 7.174], [3.874, 9.891, 6.198], [2.011, 6.292, 8.663], [2.167, 4.616, 11.595], [6.439, 6.292, 9.814], [5.508, 2.968, 6.031], [3.497, 6.812, 12.192], [10.183, 0.298, 5.564], [0.75, 9.684, 6.127], [4.953, 0.424, 5.496], [7.851, 7.041, 9.466], [9.308, 1.839, 7.512], [3.985, 6.6, 13.751], [10.292, 10.374, 10.085], [5.002, 4.117, 10.408], [0.666, 5.363, 5.055], [6.073, 1.426, 6.178], [3.725, 6.947, 6.361], [9.153, 5.271, 6.329], [5.13, 4.514, 8.169], [2.619, 4.605, 8.881], [9.038, 4.529, 10.495], [10.303, 4.247, 5.87], [4.221, 5.457, 5.903], [10.002, 3.468, 9.622], [1.057, 0.059, 9.092], [7.623, 7.179, 12.276], [6.387, 4.678, 9.615], [3.804, 10.355, 7.762], [9.184, 9.313, 12.277], [2.442, 7.147, 5.425], [4.506, 8.368, 6.123], [0.769, 9.697, 7.76], [0.193, 8.203, 5.661], [7.788, 8.666, 11.738], [7.906, 7.664, 14.772], [7.91, 7.113, 7.824], [4.909, 0.551, 8.712], [0.932, 6.794, 12.734], [7.689, 4.542, 8.395], [4.128, 2.115, 8.953], [3.37, 6.848, 7.957], [3.903, 10.032, 12.186], [9.084, 6.075, 9.995], [10.131, 10.486, 11.706], [1.443, 6.453, 23.187], [1.434, 2.451, 21.619], [1.442, 4.976, 21.803], [4.94, 1.199, 23.2], [10.188, 1.026, 19.528], [2.595, 0.997, 16.916], [3.192, 5.302, 23.619], [0.9, 2.538, 19.071], [4.718, 0.886, 17.657], [3.207, 6.389, 19.913], [6.69, 3.862, 22.093], [6.692, 0.051, 23.626], [1.439, 1.196, 23.199], [8.438, 10.23, 21.805], [9.222, 4.787, 16.728], [6.714, 3.53, 19.944], [0.705, 1.827, 17.079], [9.901, 6.208, 19.262], [9.191, 1.555, 16.226], [4.893, 2.411, 19.41], [8.441, 6.452, 23.19], [4.937, 7.7, 21.612], [1.44, 10.231, 21.798], [8.532, 7.977, 19.317], [3.189, 2.493, 23.574], [8.436, 2.452, 21.614], [0.464, 6.632, 15.358], [5.155, 7.119, 19.543], [6.693, 7.742, 23.567], [8.44, 1.201, 23.198], [4.942, 10.227, 21.81], [3.19, 3.861, 22.098], [4.338, 8.848, 18.875], [6.407, 0.982, 19.715], [9.58, 10.155, 15.569], [3.652, 1.904, 15.484], [6.69, 9.114, 22.095], [10.19, 9.117, 22.084], [5.997, 9.968, 18.409], [5.587, 2.186, 16.16], [2.324, 9.711, 16.265], [4.941, 6.447, 23.194], [3.184, 7.745, 23.564], [10.183, 2.497, 23.576], [8.436, 7.702, 21.605], [10.508, 6.146, 17.176], [8.329, 2.476, 17.895], [10.192, 5.307, 23.617], [4.94, 4.976, 21.804], [3.46, 3.743, 19.983], [10.191, 7.748, 23.554], [1.23, 6.996, 19.709], [4.937, 2.448, 21.614], [3.189, 9.113, 22.09], [5.026, 3.471, 17.67], [9.822, 3.578, 19.954], [1.249, 4.505, 18.097], [8.07, 9.792, 18.243], [8.018, 9.036, 16.198], [10.192, 0.053, 23.615], [6.691, 5.301, 23.618], [9.048, 7.66, 17.322], [3.575, 5.169, 14.318], [8.366, 1.671, 19.705], [3.186, 0.05, 23.618], [7.102, 6.407, 19.211], [8.44, 4.98, 21.802], [1.443, 7.702, 21.601], [6.688, 2.493, 23.568], [10.189, 3.864, 22.098], [5.976, 8.899, 16.672], [1.771, 7.252, 17.836], [7.747, 5.125, 13.822], [1.106, 8.489, 14.383], [1.158, 10.093, 12.35], [5.804, 3.114, 14.486], [10.358, 8.617, 19.989], [4.67, 6.448, 17.703], [0.807, 2.966, 11.822], [6.634, 8.735, 20.007], [2.702, 1.607, 18.874], [8.26, 4.626, 18.742], [7.486, 2.907, 13.0], [5.588, 6.801, 13.864], [3.823, 8.154, 16.746], [7.169, 0.859, 16.091], [3.277, 7.758, 14.671], [3.586, 3.162, 13.465], [3.316, 4.924, 18.21], [9.005, 2.677, 14.699], [10.092, 4.814, 14.273], [1.226, 3.276, 13.791]]}, "notes_on_the_results": {"known_limit": "Where our DFT code holds a lanthanide's 4f shell in the core, it uses pslibrary's PAW files with an added f projector. That projector was set by agreement with VASP, so a repeat in VASP isn't wholly independent. "}, "run_times": ["melt and quench of 2 cells with the learned potential PET-MAD, 64 runs (164 atoms): 2,799 to 5,466 s each on 4 vCPUs (AMD EPYC, Intel Xeon).", "r²SCAN relaxation in our DFT code, 128 runs (164 atoms): 192 to 1,588 s each on 16 vCPUs (AMD EPYC, Intel Xeon).", "HSE06 single point in our DFT code, 4 runs (164 atoms): 889 to 1,066 s each on 16 vCPUs (Intel Xeon)."]}